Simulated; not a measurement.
{"formula": "ScMnPt6", "space_group": "P4/mmm", "property": "magnetic ground state among collinear orders", "method": {"name": "r²SCAN", "program": "dft", "known_error": "On metals of V to Ni other than oxides and halides in our tests, it told rightly whether a magnet has a net moment or is an antiferromagnet in 82 of 96, made strong magnets' net moments 14% too large on average, and gave moments to 13 of 22 that have no magnetic order. Its competing phases and elements may have used one too. Put on one zero, their energies agreed within 0.13 meV per atom in nine of ten, but about one magnetic run in fifty ended in another state."}, "notes": ["The moments are spins alone, and a site's is that within a sphere whose radius is about 0.4 of its atom's shortest bond.", "A label such as Pt1 counts that element's sites, in the structure's order.", "The values with spin–orbit coupling rest on a further run, with no atom moved and the spins started along c. All the others leave it out.", "The polarisation is averaged over about 0.1 eV.", "Moments that are too large can reverse the polarisation's sign, as they do in iron.", "In our tests r²SCAN made most magnetic metals' net moments too large, a few by over half. A weak moment can be several times too large, and even a large one may not be real."], "caution": "Some of these results are doubtful; see the notes after them.", "values": {"magnetic_order": "ferromagnetic", "kind_of_order_is_decided_in_this_method": true, "net_moment_μB_per_formula_unit": 4.62, "magnetisation_T": 0.44, "site_moments_μB": {"Mn": 4.11, "Pt1": 0.07, "Pt2": 0.12, "Pt3": 0.11}, "spin_polarisation_at_fermi_level_percent": 15, "with_spin_orbit": {"sizes_of_spin_moments_μB": {"Mn": 4.11}, "net_spin_moment_μB_per_formula_unit": 4.53}, "without_it_on_the_same_k_points": {"sizes_of_spin_moments_μB": {"Mn": 4.13}, "net_spin_moment_μB_per_formula_unit": 4.73}, "list_of_orders": [{"order": "parallel spins", "energy_meV_per_magnetic_atom": 0}, {"order": "spins opposed in none of the Mn–Mn pairs at 3.94 Å and half at 7.91 Å", "energy_meV_per_magnetic_atom": 13.9}, {"order": "spins opposed in half of the Mn–Mn pairs at 3.94 Å and none at 7.91 Å", "energy_meV_per_magnetic_atom": 15.0}, {"order": "spins opposed in none of the Mn–Mn pairs at 3.94 Å and all at 7.91 Å", "energy_meV_per_magnetic_atom": 21}, {"order": "spins opposed in all of the Mn–Mn pairs at 3.94 Å and all at 7.91 Å", "energy_meV_per_magnetic_atom": 88}]}, "structure": {"cell": {"a": 3.942, "c": 7.91}, "sites": [["Sc", "1a", 0, 0, 0], ["Mn", "1b", 0, 0, 0.5], ["Pt", "1c", 0.5, 0.5, 0], ["Pt", "1d", 0.5, 0.5, 0.5], ["Pt", "4i", 0, 0.5, 0.2541]], "relaxed_in": "r²SCAN", "starting_structure": "a calculated one from the Alexandria database"}, "ground_state": {"method": "r²SCAN", "program": "dft", "energy_above_hull_meV_per_atom": 7}, "notes_on_the_results": {"notes": ["By their coarse meshes of k-points, the list's energies can be several meV off.", "This is the lowest state found from seven collinear starts. The list's distances and energies, per Mn, are from rougher runs with fewer k-points, on the structure relaxed from parallel spins. With the full k-points, and relaxed only where that promised a gain, the best other state lies 5.5 meV per Mn higher. The best other state turns over less often than the simplest orders do, as with two layers up and two down. Against parallel spins, one of the simplest lies at +24 meV per Mn with the full k-points, and any that had only a rougher run may lie lower. The list leaves out further states, from +34 up."]}}